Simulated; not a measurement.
{"formula": "BiI3", "space_group": "P-31m", "property": "point defect", "of": {"defect": "I vacancy"}, "method": {"name": "DD-RSH-CAM supercell at one k-point, with the atoms held where r²SCAN+rVV10 left them after a search in PBEsol, and corrected for its size", "program": "VASP 6.6.1, with our DFT code for the band gap and the permittivities, and pydefect 0.10.1 for the correction", "known_error": "Seven anion vacancies' levels were 0.2 eV from measured ones on average."}, "notes": ["Charges from +1 to −1 were calculated, in a supercell of 48 atoms whose images lie 13.0 Å apart. There, at one mean-value k-point, away from Γ, VASP relaxed seven defect structures with PBEsol, and then, with r²SCAN+rVV10, the best at each charge that the defect held. A relaxation stops, often at its first step in the second functional, once it is predicted to gain under 4 meV more in the first or 8 meV in the second, and that gain is counted. One that runs out of steps may have up to 50 meV left. The size correction (after Kumagai and Oba) uses a static permittivity of 6.0 to 17.3 by axis.", "The remaining notes are on the crystal's structure and ground state.", "Without spin–orbit coupling, the gap in r²SCAN+rVV10 of a compound of Pb, Bi or Po can be far wider than the real one, as it is in PbTe and Bi₂Te₃.", "With spin–orbit coupling a gap in r²SCAN+rVV10 is usually too narrow, so it needn't be nearer the real one than the gap without."], "structure": {"cell": {"a": 7.532, "c": 7.001}, "sites": [["Bi", "2c", "1/3", "2/3", 0], ["I", "6k", 0.3336, 0, 0.2572]], "relaxed_in": "r²SCAN+rVV10", "starting_structure": "a calculated one from the Materials Project"}, "values": {"host_band_gap_eV": 3.28, "stable_charges": [1, -1], "transition_levels": [{"charges": "+1/-1", "above_valence_band_eV": 1.95, "below_conduction_band_eV": 1.33}]}, "ground_state": {"method": "r²SCAN+rVV10", "program": "our DFT code", "energy_above_hull_meV_per_atom": 0, "magnetic_order": "none"}, "notes_on_the_results": {"notes": ["VASP then ran DD-RSH-CAM on three of the defect's structures and on the perfect cell, with the atoms held. Those are the states that were stable in r²SCAN or might become so, and the hybrid hasn't tested any other charge. The valence-band top is the perfect cell's highest level, moved by r²SCAN's step from its k-point to the true top, and the gap of 3.3 eV is DD-RSH-CAM's by our DFT code. These values leave out spin–orbit coupling, which narrows the ground state's gap by 1.29 eV. DD-RSH-CAM's share of exact exchange falls from 100% at short range to 16% at long range, which is the inverse of the crystal's electronic permittivity, and is half way between at 0.4 Å.", "As the Fermi level rises through the gap, the defect's charge goes from +1 to −1. (+1/−1) lies 1.95 eV above the valence-band top and 1.33 eV below the conduction-band bottom. It takes more than one electron at once (negative U), and there the charge 0 lies 0.11 eV higher.", "Counting from the valence-band top, the study from r²SCAN+rVV10's energies, in HSE06's gap of 2.9 eV, has (+1/−1) at 1.63 eV. That puts (+1/−1) 1.25 eV below HSE06's conduction-band bottom.", "At a charge of +1, its 2 nearest Bi (at first 3.09 Å away) move about 0.25 Å outwards. At a charge of −1, its 2 nearest Bi (at first 3.09 Å away) move about 0.3 Å inwards."]}, "run_times": {"this_property": ["Our DFT code, r²SCAN DFPT permittivity and Born charges with their ground state (8 atoms, 4×4×4 k-mesh, further k-points of its own for the field's response): 29 s on 16 vCPUs (AMD EPYC).", "Our DFT code, RPA@r²SCAN dielectric matrix at one q-point with its ground state (8 atoms, 2 k-points, 1,435 empty bands, 150 eV screening cutoff): 63 s on 16 vCPUs (Intel Xeon).", "Our DFT code, DD-RSH-CAM single point (8 atoms, 36 k-points): 83 s on 16 vCPUs (Intel Xeon).", "Our DFT code, r²SCAN single point, 2 runs (8 atoms): 8 s (36 k-points) and 12 s (150 k-points) on 4 vCPUs (AMD EPYC).", "Our DFT code, r²SCAN single point with band energies, 3 runs (8 atoms, 36 k-points): from 8 s (bands at 3 k-points) to 15 s (bands at 38 k-points) on 4 vCPUs (AMD EPYC), summing to 34 s.", "Our DFT code, HSE06 single point (8 atoms, 36 k-points): 43 s on 16 vCPUs (AMD EPYC).", "Our DFT code, r²SCAN single point with band energies (8 atoms, 4×4×4 k-mesh, bands at 4 k-points): 11 s on 4 vCPUs (AMD EPYC).", "Our DFT code, r²SCAN DFPT Γ-point phonons, permittivity and Born charges with their ground state (8 atoms, 4×4×4 k-mesh, further k-points of its own for the field's response): 37 s on 16 vCPUs (AMD EPYC).", "pydefect, finite-size charge corrections, 8 runs: 2 to 4 s each on 4 vCPUs, summing to 19 s.", "Its runs, timed or not, include those on the perfect crystal, and the semilocal search for the defect's structures."]}}